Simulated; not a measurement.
{"material": "amorphous Hf₀.₉P₀.₁O₂.₀₅ on 3C-SiC", "family": "amorphous insulators on silicon, germanium and other cubic channels", "design": {"channel": "3C-SiC", "host": "Hf", "guest": "P", "share": 0.1, "nitrogen": 0}, "what": "one periodic stack of partly crystallised Hf₀.₉P₀.₁O₂.₀₅ and 3C-SiC(001), with two interfaces", "formula": "Hf23C60O71P2Si70", "method": "A stack is periodic, with two abrupt interfaces on 3C-SiC(001), and has no native oxide, interlayer, hydrogen or fixed charge. Both of the channel's faces end in Si. The insulator has just enough extra anions to take the electrons of the faces' cut bonds. The insulator was melted and quenched between the faces by the learned potential PET-MAD, with every mass set to 25 u, under restraints that keep the channel whole, its back bonds free of anions, the anions apart and the film unpolarised. Then r²SCAN relaxed it for up to about eight steps at one k-point, with the channel's inner planes held, and lined up the two sides by the potentials at their atoms. The insulator's edges are medians over 6 cells of the glass alone, which PET-MAD quenched and r²SCAN relaxed. They are from PBE0 with 1/ε∞ of exact exchange, in one snapshot of PET-MAD's zero-point and 300 K vibrations. The channel's edges are HSE06's at r²SCAN's lattice, with the valence edge raised as spin–orbit coupling raises r²SCAN's. The code is our DFT code, but for the channel's lattice and spin–orbit shift and the glass's ε∞, which are VASP's.", "check_against_measurements": {"summary": "This method failed its check, against internal photoemission from one group on 12 channels and photoemission from seven groups on silicon. Between channels, a change in the insulator's conduction edge over the channel's valence edge was 0.68 eV off (root mean square), where 0.5 was allowed and predicting no change gives 0.70. A change of insulator was 0.69 eV off for electrons, against 0.64, and 0.87 for holes, against 0.92. Without silica, both were about twice as far off as predicting no change. Against internal photoemission, the conduction edges of insulators other than silica lay 0.5 eV too low on silicon, on average, and 0.5 eV too high on germanium. Barriers for holes were 0.7 eV too high on average, and Al₂O₃'s and HfO₂'s on silicon 0.9 to 2.3 eV too high. Nine of the alloy channels weren't compared, SiGe among them. The channel's gap, which the barrier for electrons subtracts, is unchecked, as are the density, the permittivity and the bonds.", "properties": {}}, "caveats": ["The potential feels no long-range field, and it sets where the ions near the interface end up, and so the interface's dipole. Melting eight pairs again in r²SCAN moved their mean barriers by up to 0.7 eV, and the standard errors leave that out.", "A stack has a gap if r²SCAN gives it over 0.3 eV at its one k-point. The others are averaged in, and the mean is unsound if they are the majority.", "By our own rule, a cell is partly crystallised if its cations' strongest Bragg peak is over half a perfect crystal's. Glassy ones have 0.15 to 0.4 of it, and some lie between.", "The hybrid's gaps of these glasses can miss those of real films by about 2 eV either way. Silica's is 9.9 eV against a measured 8.9 (Afanas'ev and Stesmans, 2000)."], "this_stack": {"electron_barrier_ev": 2.496, "hole_barrier_ev": 1.681, "r2scan_gap_at_one_k_point_ev": 2.64}, "mean_of_all_stacks": {"electron_barrier_ev": 2.408, "hole_barrier_ev": 1.769, "percent_with_a_gap": 100.0}, "partly_crystallised": true, "strongest_bragg_peak_of_the_cations": 0.534, "mean_atom_of_the_channel_faces": {"bonds_to_insulator_anions": 2.0, "bonds_to_insulator_cations": 0.0, "bonds_along_the_face": 0.0, "share_with_under_four_bonds": 0.0}, "largest_force_left_ev_angstrom": 0.081, "quench_ps": 13.8, "structure_from_learned_potential": {"lattice_angstrom": [[8.708, 4.354, 0.0], [-4.354, 8.708, 0.0], [0.0, 0.0, 28.86]], "sites_fractional": [["Si", 0.0099, 0.0057, 0.4497], ["Si", 0.2998, 0.1016, 0.4528], ["Si", 0.221, 0.4273, 0.4631], ["Si", 0.5156, 0.5032, 0.4489], ["Si", 0.3765, 0.779, 0.4561], ["Si", 0.724, 0.9137, 0.4516], ["Si", 0.5907, 0.1967, 0.4504], ["Si", 0.8779, 0.2909, 0.4547], ["Si", 0.7993, 0.6013, 0.4483], ["Si", 0.0824, 0.6966, 0.4471], ["C", 0.2469, 0.2581, 0.4201], ["C", 0.3506, 0.944, 0.4189], ["C", 0.4503, 0.6515, 0.4145], ["C", 0.5519, 0.3496, 0.4133], ["C", 0.6517, 0.0508, 0.4137], ["C", 0.7508, 0.7555, 0.4143], ["C", 0.8476, 0.4456, 0.4151], ["C", 0.9494, 0.1538, 0.4147], ["C", 0.0494, 0.8527, 0.4128], ["C", 0.1503, 0.5469, 0.4155], ["Si", 0.1003, 0.2057, 0.3789], ["Si", 0.2017, 0.8993, 0.377], ["Si", 0.2993, 0.5987, 0.3767], ["Si", 0.3973, 0.3019, 0.3781], ["Si", 0.5006, 0.9966, 0.3782], ["Si", 0.5998, 0.704, 0.377], ["Si", 0.7004, 0.3984, 0.376], ["Si", 0.801, 0.1013, 0.3763], ["Si", 0.8996, 0.8017, 0.3757], ["Si", 0.0001, 0.4952, 0.3777], ["C", 0.15, 0.05, 0.3395], ["C", 0.45, 0.15, 0.3395], ["C", 0.35, 0.45, 0.3395], ["C", 0.65, 0.55, 0.3395], ["C", 0.55, 0.85, 0.3395], ["C", 0.85, 0.95, 0.3395], ["C", 0.75, 0.25, 0.3395], ["C", 0.05, 0.35, 0.3395], ["C", 0.95, 0.65, 0.3395], ["C", 0.25, 0.75, 0.3395], ["Si", 0.0, 0.0, 0.3017], ["Si", 0.3, 0.1, 0.3017], ["Si", 0.2, 0.4, 0.3017], ["Si", 0.5, 0.5, 0.3017], ["Si", 0.4, 0.8, 0.3017], ["Si", 0.7, 0.9, 0.3017], ["Si", 0.6, 0.2, 0.3017], ["Si", 0.9, 0.3, 0.3017], ["Si", 0.8, 0.6, 0.3017], ["Si", 0.1, 0.7, 0.3017], ["C", 0.25, 0.25, 0.264], ["C", 0.35, 0.95, 0.264], ["C", 0.45, 0.65, 0.264], ["C", 0.55, 0.35, 0.264], ["C", 0.65, 0.05, 0.264], ["C", 0.75, 0.75, 0.264], ["C", 0.85, 0.45, 0.264], ["C", 0.95, 0.15, 0.264], ["C", 0.05, 0.85, 0.264], ["C", 0.15, 0.55, 0.264], ["Si", 0.1, 0.2, 0.2263], ["Si", 0.2, 0.9, 0.2263], ["Si", 0.3, 0.6, 0.2263], ["Si", 0.4, 0.3, 0.2263], ["Si", 0.5, 1.0, 0.2263], ["Si", 0.6, 0.7, 0.2263], ["Si", 0.7, 0.4, 0.2263], ["Si", 0.8, 0.1, 0.2263], ["Si", 0.9, 0.8, 0.2263], ["Si", 1.0, 0.5, 0.2263], ["C", 0.15, 0.05, 0.1886], ["C", 0.45, 0.15, 0.1886], ["C", 0.35, 0.45, 0.1886], ["C", 0.65, 0.55, 0.1886], ["C", 0.55, 0.85, 0.1886], ["C", 0.85, 0.95, 0.1886], ["C", 0.75, 0.25, 0.1886], ["C", 0.05, 0.35, 0.1886], ["C", 0.95, 0.65, 0.1886], ["C", 0.25, 0.75, 0.1886], ["Si", 0.0, 0.0, 0.1509], ["Si", 0.3, 0.1, 0.1509], ["Si", 0.2, 0.4, 0.1509], ["Si", 0.5, 0.5, 0.1509], ["Si", 0.4, 0.8, 0.1509], ["Si", 0.7, 0.9, 0.1509], ["Si", 0.6, 0.2, 0.1509], ["Si", 0.9, 0.3, 0.1509], ["Si", 0.8, 0.6, 0.1509], ["Si", 0.1, 0.7, 0.1509], ["C", 0.25, 0.25, 0.1132], ["C", 0.35, 0.95, 0.1132], ["C", 0.45, 0.65, 0.1132], ["C", 0.55, 0.35, 0.1132], ["C", 0.65, 0.05, 0.1132], ["C", 0.75, 0.75, 0.1132], ["C", 0.85, 0.45, 0.1132], ["C", 0.95, 0.15, 0.1132], ["C", 0.05, 0.85, 0.1132], ["C", 0.15, 0.55, 0.1132], ["Si", 0.1005, 0.2005, 0.0752], ["Si", 0.2036, 0.904, 0.0737], ["Si", 0.2994, 0.6032, 0.0771], ["Si", 0.3987, 0.3009, 0.0761], ["Si", 0.4994, 0.0003, 0.0722], ["Si", 0.6023, 0.6975, 0.0758], ["Si", 0.7016, 0.393, 0.0768], ["Si", 0.7962, 0.0944, 0.0733], ["Si", 0.8985, 0.7986, 0.0748], ["Si", 0.9996, 0.4997, 0.0774], ["C", 0.1535, 0.0548, 0.0341], ["C", 0.4453, 0.1571, 0.0359], ["C", 0.3481, 0.4559, 0.0402], ["C", 0.6543, 0.5424, 0.0406], ["C", 0.5539, 0.841, 0.0338], ["C", 0.8447, 0.9414, 0.0322], ["C", 0.7473, 0.2454, 0.0367], ["C", 0.0455, 0.3531, 0.0398], ["C", 0.9523, 0.6471, 0.0389], ["C", 0.2527, 0.7491, 0.0376], ["Si", 0.0012, 0.9991, 0.9994], ["Si", 0.2918, 0.1429, 0.9941], ["Si", 0.1902, 0.4229, 0.0047], ["Si", 0.5028, 0.494, 0.0051], ["Si", 0.4055, 0.773, 0.9984], ["Si", 0.7042, 0.8579, 0.9913], ["Si", 0.592, 0.2134, 0.9977], ["Si", 0.9022, 0.29, 0.0017], ["Si", 0.8102, 0.572, 0.0047], ["Si", 0.0993, 0.7068, 0.0016], ["P", 0.1697, 0.8402, 0.6744], ["O", 0.6408, 0.9351, 0.5962], ["O", 0.9365, 0.057, 0.5916], ["O", 0.5139, 0.3483, 0.571], ["O", 0.3839, 0.4548, 0.4785], ["O", 0.3498, 0.0716, 0.6058], ["P", 0.8531, 0.6791, 0.5794], ["O", 0.8549, 0.4346, 0.9741], ["O", 0.706, 0.6013, 0.5787], ["O", 0.0494, 0.8496, 0.9736], ["Hf", 0.784, 0.0496, 0.637], ["Hf", 0.3608, 0.2896, 0.61], ["O", 0.5479, 0.3632, 0.9739], ["O", 0.323, 0.8619, 0.6894], ["O", 0.7405, 0.5252, 0.6647], ["O", 0.6816, 0.7603, 0.7579], ["O", 0.5326, 0.5457, 0.7663], ["Hf", 0.4214, 0.4359, 0.8148], ["O", 0.8268, 0.3317, 0.5753], ["O", 0.6174, 0.1052, 0.9578], ["O", 0.2774, 0.6035, 0.726], ["O", 0.9851, 0.3174, 0.4954], ["Hf", 0.6359, 0.6781, 0.8977], ["O", 0.4263, 0.8484, 0.7847], ["Hf", 0.6715, 0.4008, 0.611], ["O", 0.9426, 0.6487, 0.4743], ["O", 0.1462, 0.5627, 0.9746], ["O", 0.2409, 0.0766, 0.7773], ["O", 0.3432, 0.1058, 0.9439], ["O", 0.7294, 0.2434, 0.4783], ["Hf", 0.4817, 0.9886, 0.915], ["O", 0.8181, 0.7878, 0.5436], ["Hf", 0.5978, 0.2358, 0.7163], ["O", 0.3274, 0.9941, 0.8613], ["Hf", 0.133, 0.0294, 0.5822], ["O", 0.0091, 0.4304, 0.6412], ["O", 0.6517, 0.8707, 0.9371], ["O", 0.0774, 0.8285, 0.7167], ["O", 0.5649, 0.7597, 0.677], ["O", 0.9348, 0.5327, 0.8174], ["Hf", 0.4344, 0.1039, 0.8104], ["O", 0.6029, 0.0739, 0.7646], ["O", 0.4472, 0.1485, 0.4784], ["O", 0.7356, 0.3625, 0.7502], ["O", 0.4462, 0.2657, 0.8491], ["Hf", 0.2679, 0.6699, 0.5546], ["O", 0.3627, 0.8618, 0.9558], ["Hf", 0.2029, 0.2612, 0.7413], ["O", 0.2145, 0.3829, 0.7978], ["O", 0.2722, 0.4963, 0.6026], ["O", 0.0304, 0.1542, 0.7311], ["O", 0.8696, 0.9613, 0.4766], ["Hf", 0.0582, 0.9784, 0.7662], ["Hf", 0.6034, 0.783, 0.5491], ["Hf", 0.0183, 0.3821, 0.5629], ["O", 0.0734, 0.4376, 0.7287], ["O", 0.8743, 0.7421, 0.627], ["O", 0.2175, 0.741, 0.4776], ["O", 0.6118, 0.8932, 0.4913], ["O", 0.7445, 0.7451, 0.8446], ["Hf", 0.8786, 0.409, 0.7003], ["O", 0.1524, 0.0501, 0.4813], ["O", 0.8758, 0.6059, 0.7337], ["O", 0.5777, 0.0692, 0.6705], ["O", 0.4292, 0.7615, 0.5916], ["Hf", 0.7432, 0.5755, 0.7952], ["O", 0.432, 0.7267, 0.5082], ["Hf", 0.1119, 0.5693, 0.788], ["Hf", 0.4682, 0.9282, 0.6379], ["O", 0.4703, 0.7673, 0.8812], ["Hf", 0.1822, 0.5078, 0.6674], ["O", 0.4696, 0.6282, 0.9724], ["O", 0.5905, 0.0142, 0.852], ["O", 0.1607, 0.7111, 0.6448], ["O", 0.7628, 0.6945, 0.9695], ["Hf", 0.4544, 0.7112, 0.7341], ["Hf", 0.3077, 0.8041, 0.8374], ["O", 0.8907, 0.9872, 0.802], ["O", 0.1291, 0.9693, 0.6486], ["Hf", 0.7706, 0.7304, 0.6901], ["O", 0.7747, 0.2473, 0.6647], ["O", 0.1663, 0.8398, 0.5594], ["O", 0.2279, 0.2908, 0.9749], ["O", 0.6071, 0.5179, 0.8522], ["O", 0.2581, 0.3122, 0.6751], ["O", 0.6563, 0.5584, 0.4776], ["O", 0.9515, 0.1474, 0.9736], ["O", 0.5173, 0.336, 0.6594], ["O", 0.1251, 0.789, 0.8038], ["O", 0.4259, 0.2746, 0.7573], ["O", 0.1687, 0.2394, 0.5749], ["O", 0.1678, 0.4865, 0.5145], ["O", 0.8238, 0.931, 0.6886], ["O", 0.2903, 0.5943, 0.8325], ["Hf", 0.7035, 0.9258, 0.803], ["O", 0.9745, 0.5911, 0.5656]]}, "structure_after_r2scan": {"lattice_angstrom": [[8.708, 4.354, 0.0], [-4.354, 8.708, 0.0], [0.0, 0.0, 28.86]], "sites_fractional": [["Si", 0.0103, 0.0062, 0.4496], ["Si", 0.3008, 0.1021, 0.4525], ["Si", 0.2212, 0.4277, 0.4625], ["Si", 0.5157, 0.5033, 0.449], ["Si", 0.3777, 0.7794, 0.4559], ["Si", 0.7245, 0.9144, 0.4514], ["Si", 0.5922, 0.1973, 0.4505], ["Si", 0.8797, 0.2912, 0.4547], ["Si", 0.7998, 0.6015, 0.4483], ["Si", 0.0834, 0.6968, 0.4474], ["C", 0.2476, 0.2586, 0.4199], ["C", 0.3512, 0.9438, 0.4188], ["C", 0.4507, 0.6517, 0.4145], ["C", 0.5525, 0.3498, 0.4135], ["C", 0.6519, 0.0512, 0.4137], ["C", 0.7511, 0.7556, 0.4144], ["C", 0.8481, 0.4459, 0.4152], ["C", 0.9501, 0.1541, 0.4147], ["C", 0.0501, 0.8528, 0.413], ["C", 0.1506, 0.5477, 0.4154], ["Si", 0.1007, 0.2057, 0.3789], ["Si", 0.2019, 0.8991, 0.3771], ["Si", 0.2996, 0.599, 0.3768], ["Si", 0.3979, 0.3023, 0.3783], ["Si", 0.501, 0.9968, 0.3782], ["Si", 0.6002, 0.7041, 0.377], ["Si", 0.701, 0.3984, 0.3763], ["Si", 0.8013, 0.1016, 0.3765], ["Si", 0.9, 0.8019, 0.3759], ["Si", 0.0003, 0.4956, 0.3778], ["C", 0.15, 0.05, 0.3395], ["C", 0.45, 0.15, 0.3395], ["C", 0.35, 0.45, 0.3395], ["C", 0.65, 0.55, 0.3395], ["C", 0.55, 0.85, 0.3395], ["C", 0.85, 0.95, 0.3395], ["C", 0.75, 0.25, 0.3395], ["C", 0.05, 0.35, 0.3395], ["C", 0.95, 0.65, 0.3395], ["C", 0.25, 0.75, 0.3395], ["Si", 0.0, 0.0, 0.3017], ["Si", 0.3, 0.1, 0.3017], ["Si", 0.2, 0.4, 0.3017], ["Si", 0.5, 0.5, 0.3017], ["Si", 0.4, 0.8, 0.3017], ["Si", 0.7, 0.9, 0.3017], ["Si", 0.6, 0.2, 0.3017], ["Si", 0.9, 0.3, 0.3017], ["Si", 0.8, 0.6, 0.3017], ["Si", 0.1, 0.7, 0.3017], ["C", 0.25, 0.25, 0.264], ["C", 0.35, 0.95, 0.264], ["C", 0.45, 0.65, 0.264], ["C", 0.55, 0.35, 0.264], ["C", 0.65, 0.05, 0.264], ["C", 0.75, 0.75, 0.264], ["C", 0.85, 0.45, 0.264], ["C", 0.95, 0.15, 0.264], ["C", 0.05, 0.85, 0.264], ["C", 0.15, 0.55, 0.264], ["Si", 0.1, 0.2, 0.2263], ["Si", 0.2, 0.9, 0.2263], ["Si", 0.3, 0.6, 0.2263], ["Si", 0.4, 0.3, 0.2263], ["Si", 0.5, 1.0, 0.2263], ["Si", 0.6, 0.7, 0.2263], ["Si", 0.7, 0.4, 0.2263], ["Si", 0.8, 0.1, 0.2263], ["Si", 0.9, 0.8, 0.2263], ["Si", 1.0, 0.5, 0.2263], ["C", 0.15, 0.05, 0.1886], ["C", 0.45, 0.15, 0.1886], ["C", 0.35, 0.45, 0.1886], ["C", 0.65, 0.55, 0.1886], ["C", 0.55, 0.85, 0.1886], ["C", 0.85, 0.95, 0.1886], ["C", 0.75, 0.25, 0.1886], ["C", 0.05, 0.35, 0.1886], ["C", 0.95, 0.65, 0.1886], ["C", 0.25, 0.75, 0.1886], ["Si", 0.0, 0.0, 0.1509], ["Si", 0.3, 0.1, 0.1509], ["Si", 0.2, 0.4, 0.1509], ["Si", 0.5, 0.5, 0.1509], ["Si", 0.4, 0.8, 0.1509], ["Si", 0.7, 0.9, 0.1509], ["Si", 0.6, 0.2, 0.1509], ["Si", 0.9, 0.3, 0.1509], ["Si", 0.8, 0.6, 0.1509], ["Si", 0.1, 0.7, 0.1509], ["C", 0.25, 0.25, 0.1132], ["C", 0.35, 0.95, 0.1132], ["C", 0.45, 0.65, 0.1132], ["C", 0.55, 0.35, 0.1132], ["C", 0.65, 0.05, 0.1132], ["C", 0.75, 0.75, 0.1132], ["C", 0.85, 0.45, 0.1132], ["C", 0.95, 0.15, 0.1132], ["C", 0.05, 0.85, 0.1132], ["C", 0.15, 0.55, 0.1132], ["Si", 0.1008, 0.2006, 0.0751], ["Si", 0.2036, 0.9037, 0.0737], ["Si", 0.2996, 0.6029, 0.0769], ["Si", 0.3985, 0.3009, 0.0761], ["Si", 0.4993, 0.0002, 0.0724], ["Si", 0.6022, 0.6977, 0.0757], ["Si", 0.7013, 0.3938, 0.0768], ["Si", 0.7965, 0.0946, 0.0735], ["Si", 0.8984, 0.7984, 0.0747], ["Si", 0.9996, 0.4997, 0.0773], ["C", 0.1538, 0.0544, 0.0343], ["C", 0.4452, 0.1566, 0.0364], ["C", 0.3482, 0.4555, 0.0402], ["C", 0.6538, 0.5428, 0.0406], ["C", 0.5536, 0.8415, 0.0339], ["C", 0.8445, 0.9414, 0.0326], ["C", 0.7475, 0.2458, 0.0372], ["C", 0.0457, 0.3531, 0.04], ["C", 0.9518, 0.6469, 0.039], ["C", 0.2526, 0.749, 0.0377], ["Si", 0.0013, 0.9989, 0.9999], ["Si", 0.2924, 0.142, 0.9947], ["Si", 0.1906, 0.4221, 0.0048], ["Si", 0.5025, 0.4939, 0.0052], ["Si", 0.4051, 0.7736, 0.9985], ["Si", 0.704, 0.8607, 0.9918], ["Si", 0.5923, 0.2133, 0.9987], ["Si", 0.902, 0.2903, 0.0022], ["Si", 0.8096, 0.5724, 0.0048], ["Si", 0.099, 0.706, 0.0021], ["P", 0.1762, 0.8444, 0.675], ["O", 0.6454, 0.9352, 0.5965], ["O", 0.9431, 0.0593, 0.593], ["O", 0.5181, 0.358, 0.5709], ["O", 0.3836, 0.4564, 0.4785], ["O", 0.3577, 0.0769, 0.6067], ["P", 0.8587, 0.6824, 0.5799], ["O", 0.8547, 0.4343, 0.9748], ["O", 0.7132, 0.603, 0.579], ["O", 0.0494, 0.8493, 0.9743], ["Hf", 0.7893, 0.0471, 0.6378], ["Hf", 0.3669, 0.2949, 0.6097], ["O", 0.5478, 0.3619, 0.9747], ["O", 0.3292, 0.8654, 0.6901], ["O", 0.7461, 0.525, 0.6652], ["O", 0.6889, 0.7646, 0.7594], ["O", 0.5412, 0.5473, 0.7662], ["Hf", 0.4288, 0.4373, 0.8143], ["O", 0.8325, 0.3362, 0.5749], ["O", 0.62, 0.1026, 0.9596], ["O", 0.2832, 0.6067, 0.7263], ["O", 0.9876, 0.3173, 0.4954], ["Hf", 0.639, 0.68, 0.8988], ["O", 0.4296, 0.8493, 0.7858], ["Hf", 0.6783, 0.4025, 0.611], ["O", 0.9432, 0.6482, 0.4744], ["O", 0.1461, 0.5622, 0.9751], ["O", 0.2449, 0.0803, 0.7773], ["O", 0.3448, 0.1058, 0.9444], ["O", 0.731, 0.2436, 0.4783], ["Hf", 0.4846, 0.9906, 0.9158], ["O", 0.8235, 0.7913, 0.5443], ["Hf", 0.6044, 0.2335, 0.7164], ["O", 0.3329, 0.9971, 0.8611], ["Hf", 0.1387, 0.0355, 0.5833], ["O", 0.0142, 0.4323, 0.6416], ["O", 0.6546, 0.8723, 0.9373], ["O", 0.0838, 0.8311, 0.7172], ["O", 0.5705, 0.7611, 0.6782], ["O", 0.9429, 0.5379, 0.8178], ["Hf", 0.44, 0.104, 0.81], ["O", 0.6092, 0.0732, 0.7652], ["O", 0.4478, 0.149, 0.4782], ["O", 0.7424, 0.3565, 0.7497], ["O", 0.454, 0.2673, 0.8482], ["Hf", 0.2712, 0.6747, 0.5544], ["O", 0.3641, 0.8625, 0.9556], ["Hf", 0.2094, 0.265, 0.741], ["O", 0.2216, 0.386, 0.7972], ["O", 0.2756, 0.5005, 0.6025], ["O", 0.035, 0.1595, 0.7309], ["O", 0.8703, 0.9618, 0.4763], ["Hf", 0.0624, 0.9832, 0.7659], ["Hf", 0.608, 0.7838, 0.5491], ["Hf", 0.0242, 0.3857, 0.5623], ["O", 0.0789, 0.4414, 0.7288], ["O", 0.8781, 0.7451, 0.6277], ["O", 0.2185, 0.741, 0.4782], ["O", 0.6146, 0.8946, 0.492], ["O", 0.7497, 0.748, 0.846], ["Hf", 0.8845, 0.4069, 0.7008], ["O", 0.1536, 0.0512, 0.4807], ["O", 0.8789, 0.6049, 0.7344], ["O", 0.5852, 0.0644, 0.6717], ["O", 0.4352, 0.7611, 0.592], ["Hf", 0.7507, 0.5817, 0.7971], ["O", 0.4339, 0.731, 0.5084], ["Hf", 0.1193, 0.5731, 0.7877], ["Hf", 0.473, 0.9294, 0.6376], ["O", 0.474, 0.7686, 0.8816], ["Hf", 0.1859, 0.5119, 0.6672], ["O", 0.4686, 0.6282, 0.9727], ["O", 0.5954, 0.0152, 0.8527], ["O", 0.1669, 0.7163, 0.645], ["O", 0.7632, 0.6951, 0.9696], ["Hf", 0.4599, 0.7136, 0.7351], ["Hf", 0.31, 0.8063, 0.8386], ["O", 0.8986, 0.9916, 0.8034], ["O", 0.1368, 0.975, 0.6498], ["Hf", 0.7752, 0.7302, 0.691], ["O", 0.7813, 0.2459, 0.6641], ["O", 0.1769, 0.8477, 0.5605], ["O", 0.2279, 0.2894, 0.9755], ["O", 0.6134, 0.5203, 0.8526], ["O", 0.2652, 0.3183, 0.675], ["O", 0.6564, 0.5595, 0.4775], ["O", 0.9509, 0.147, 0.9746], ["O", 0.5244, 0.3322, 0.6588], ["O", 0.13, 0.792, 0.8038], ["O", 0.4318, 0.2746, 0.7566], ["O", 0.1737, 0.2436, 0.5753], ["O", 0.1685, 0.4863, 0.5143], ["O", 0.8323, 0.9312, 0.6897], ["O", 0.2984, 0.5968, 0.8317], ["Hf", 0.7116, 0.9292, 0.8044], ["O", 0.9816, 0.596, 0.5665]]}, "definitions": "The barrier for holes is the channel's valence edge less the insulator's, and that for electrons is the insulator's conduction edge less the channel's. By our own rule, the glass's valence edge passes over one filled level for every 20 anions, which in oxides usually puts it 0.2 to 0.7 eV under the highest, and with nitrogen can put it further. Its conduction edge passes over up to as many empty levels that are spread over fewer than ten atoms.", "run_times": ["r²SCAN and HSE06 on the channel's crystal in our DFT code (8 atoms): 9 s on 16 vCPUs (AMD EPYC).", "melt, quench and vibrations of the glass with PET-MAD, 6 runs (110 atoms): 2,249 to 2,726 s each on 4 vCPUs (AMD EPYC).", "r²SCAN relaxation of the glass in our DFT code, 6 runs (110 atoms): 255 to 842 s each on 16 vCPUs (AMD EPYC).", "levels of the glass in our DFT code, once with HSE06 and twice with dielectric-dependent PBE0, 6 runs (110 atoms): 584 to 987 s each on 16 vCPUs (AMD EPYC, Intel Xeon).", "melt and quench of the insulator on the channel with PET-MAD, 10 runs (226 atoms): 1,140 to 4,640 s each on 16 vCPUs (AMD EPYC).", "r²SCAN relaxation of the stack in our DFT code, 10 runs (226 atoms): 101 to 424 s each on 16 vCPUs (AMD EPYC, Intel Xeon)."]}